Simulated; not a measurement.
{"formula": "Zn3MnCr8Se16", "space_group": "R3m", "property": "effective masses", "method": {"name": "r²SCAN without spin–orbit coupling or phonons, as the bare bands' conductivity masses, averaged over each edge's carriers at 300 K", "program": "The DFT code and BoltzTraP2 26.3.1", "known_error": "We have no test on magnets, whose masses depend strongly on the functional."}, "notes": ["A carrier's mass is the harmonic mean over directions.", "The distance to the next band is the least at one k-point, among the states within 0.1 eV of the edge.", "A density-of-states mass is that of one band with both spins which would hold as many carriers.", "Spin–orbit coupling splits a degenerate valence top, and can make the holes' density-of-states mass lighter.", "The moments are held in their order, which a real crystal may have lost at 300 K. Another order, even of nearly the same energy, can halve or double a heavy mass.", "The calculated cell is nearly 2 copies of a smaller one. That folds the bands, so the next band can be the same one, brought from another wavevector.", "The remaining notes are on the crystal's structure and ground state.", "r²SCAN can choose the wrong magnetic order, or give one to a crystal that really has none."], "caution": "The crystal's structure or ground state is in some doubt; see the notes after the results.", "structure": {"cell": {"a": 7.472, "c": 36.609}, "sites": [["Zn", "3a", 0, 0, 0], ["Zn", "3a", 0, 0, 0.1249], ["Zn", "3a", 0, 0, 0.5], ["Mn", "3a", 0, 0, 0.6252], ["Cr", "3a", 0, 0, 0.3126], ["Cr", "3a", 0, 0, 0.8124], ["Cr", "9b", 0.1664, 0.8336, 0.3963], ["Cr", "9b", 0.1668, 0.8332, 0.8954], ["Se", "3a", 0, 0, 0.1919], ["Se", "3a", 0, 0, 0.433], ["Se", "3a", 0, 0, 0.6932], ["Se", "3a", 0, 0, 0.9326], ["Se", "9b", 0.1525, 0.8475, 0.2689], ["Se", "9b", 0.1541, 0.8459, 0.7694], ["Se", "9b", 0.1793, 0.8207, 0.0226], ["Se", "9b", 0.1793, 0.8207, 0.5222]], "relaxed_in": "r²SCAN", "starting_structure": "a calculated one from the Materials Project"}, "values": {"electron_mass_mₑ": 0.61, "electron_masses_by_direction_mₑ": {"in the ab plane": 0.6, "along c": 0.64}, "electron_density_of_states_mass_mₑ": 0.7, "effective_density_of_conduction_states_at_300_K_per_cm3": 1.5e+19, "distance_to_the_next_conduction_band_of_its_spin_eV": 0.01, "distance_to_the_conduction_bottom_of_the_other_spin_eV": 0.03, "hole_mass_mₑ": 2.6, "hole_masses_by_direction_mₑ": {"in the ab plane": 2.2, "along c": 4.5}, "hole_density_of_states_mass_mₑ": 3.1, "effective_density_of_valence_states_at_300_K_per_cm3": 1.4e+20, "distance_to_the_next_valence_band_of_its_spin_eV": 0.0, "distance_to_the_valence_top_of_the_other_spin_eV": 0.34}, "ground_state": {"method": "r²SCAN", "program": "dft", "energy_above_hull_meV_per_atom": 0, "magnetic_order": "ferromagnetic"}, "notes_on_the_results": {"notes": ["Two bands of one spin meet at the valence top, to within 5 meV.", "The remaining notes are on the crystal's structure and ground state.", "Without a U, the gap in r²SCAN of a compound with moments on an open d shell can be several times too narrow."]}, "run_times": {"this_property": ["r²SCAN single point with band energies, 9 runs (28 atoms, 98 k-points, spin-polarised): from 72 s (bands at 16 k-points) to 4.5 min (bands at 160 k-points) on 16 vCPUs (AMD EPYC), summing to 29 min.", "BoltzTraP2, band interpolation and Boltzmann transport (28 atoms, 15 bands, 494 irreducible k-points): 10 s on 4 vCPUs (AMD EPYC).", "Together these used 7.9 vCPU-hours."]}}